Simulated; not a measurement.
{"formula": "Zr6MnSe2", "space_group": "P-62m", "property": "plasma frequency and Fermi velocity", "method": {"name": "r²SCAN", "program": "The DFT code and BoltzTraP2 26.3.1", "known_error": "In our tests on 28 metals, its plasma frequencies missed the measured ones by 13% in the median and were mostly too high, most of all in the magnets Fe and FeSn, at 1.7 and 2.6 times the measured."}, "notes": ["BoltzTraP2 interpolated the bands from 120 irreducible k-points. The sums over the Fermi surface are at 300 K, without spin–orbit coupling. The plasma frequency is Drude's, unscreened. All electrons are taken to have one mean free path λ, which isn't calculated. Correlations that make electrons heavier are left out.", "These are the figures of the magnetic order that is given, and can change much with that order.", "The remaining notes are on the crystal's structure and ground state.", "r²SCAN can give a metal moments that are too large, or that the real one lacks, and can choose the wrong order."], "values": {"plasma_frequency_eV": 2.62, "rms_fermi_velocity_1e5_m_per_s": 2.86, "resistivity_times_mean_free_path_1e-16_ohm_m2": 22.6, "lowest_plasma_frequency_eV": 1.84, "highest_plasma_frequency_eV": 3.72, "resistivity_times_mean_free_path_along_best_axis_1e-16_ohm_m2": 12.0, "resistivity_times_mean_free_path_along_worst_axis_1e-16_ohm_m2": 40.9, "spin_polarisation_of_current_percent": 37}, "structure": {"cell": {"a": 7.495, "c": 3.649}, "sites": [["Zr", "3f", 0.4174, 0, 0], ["Zr", "3g", 0.7523, 0, 0.5], ["Mn", "1a", 0, 0, 0], ["Se", "2d", "1/3", "2/3", 0.5]], "relaxed_in": "r²SCAN", "starting_structure": "a calculated one from the Alexandria database"}, "ground_state": {"method": "r²SCAN", "program": "dft", "energy_above_hull_meV_per_atom": 46, "magnetic_order": "ferromagnetic"}, "notes_on_the_results": {"notes": ["The plasma frequency is 1.84 eV in the ab plane and 3.72 along c, with a root mean square of 2.62.", "The resistivity times λ is 40.9 × 10⁻¹⁶ Ω m² in the ab plane and 12.0 along c, with a harmonic mean of 22.6.", "The mean plasma frequency is 2.17 eV for the majority spin and 1.47 eV for the minority spin, which add in squares. In these sums the two spins have 0.28 and 0.36 states per eV and atom, with root-mean-square velocities of 3.59 and 2.14 × 10⁵ m/s. With one relaxation time, the current's spin polarisation is 37%, in favour of the majority spin."]}, "run_times": {"this_property": ["r²SCAN single point with band energies, 3 runs (9 atoms, 672 k-points, spin-polarised): from 20 s (bands at 56 k-points) to 49 s (bands at 320 k-points) on 16 vCPUs (AMD EPYC), summing to 96 s.", "BoltzTraP2, band interpolation and Boltzmann transport, 2 runs (9 atoms): 8 s (13 bands, 56 irreducible k-points) and 8 s (14 bands, 120 irreducible k-points) on 4 vCPUs (AMD EPYC).", "Together these used 27 vCPU-minutes."]}}